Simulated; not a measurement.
{"formula": "V2O5", "space_group": "Fdd2", "property": "second-order optical susceptibility", "method": {"name": "r²SCAN perturbation theory to third order, for the electrons at low frequency with the ions held", "program": "The DFT code, with our own scripts for the figures over directions", "known_error": "In our tests on 17 crystals with gaps over 1.5 eV in r²SCAN, a main entry was typically 15% from the one measured with infrared light and at worst 3 times it, in NaNO₂, and small entries were far rougher."}, "notes": ["The response has local fields but no excitons, and keeps r²SCAN's own gap, which is about 3.3 eV on its k-mesh, though a mesh can miss the band edges.", "d is half of χ⁽²⁾, in Voigt's notation with x, y and z along a, b and c. Symmetry, and Kleinman's at low frequency, gives the entries that aren't listed, and all change sign in the inverted crystal.", "A powder's d is Kurtz and Perry's root mean square over orientations, which ignores phase matching. The largest d is a size, without its sign.", "Miller's ratio is the powder's d over the cube of the mean linear susceptibility.", "The remaining notes are on the crystal's structure and ground state.", "In our tests on thirteen oxides of pentavalent V, the gap in r²SCAN was from 13% narrower than the measured one to 30% wider, and more often wider."], "caution": "The crystal's structure or ground state is in some doubt; see the notes after the results.", "values": {"powder_d_pm_per_V": 4.49, "largest_d_with_pump_and_harmonic_polarised_alike_pm_per_V": 6.18, "light_polarised_for_that_d": "at θ = 48° from z and φ = 90° from x", "d_pm_per_V": {"d32": 4.61, "d33": 3.57, "d31": 3.02}, "refractive_indices_for_light_polarised": {"along a": 1.827, "along b": 1.879, "along c": 1.581}, "miller_ratio_pm_per_V": 0.468}, "measured": ["Measured on V2O5 (Pmmn): refractive index 2.42."], "structure": {"cell": {"a": 10.146, "b": 19.975, "c": 5.525}, "sites": [["V", "16b", 0.0423, 0.0802, 0], ["O", "8a", 0, 0, 0.1127], ["O", "16b", 0.1018, 0.372, 0.4539], ["O", "16b", 0.1345, 0.3213, 0.0006]], "relaxed_in": "r²SCAN", "starting_structure": "a calculated one from the Alexandria database"}, "ground_state": {"method": "r²SCAN", "program": "dft", "energy_above_hull_meV_per_atom": 52, "magnetic_order": "none"}, "notes_on_the_results": {"notes": ["The remaining notes are on the crystal's structure and ground state.", "The crystal lies 52 meV per atom above another structure of this formula, one from our own calculations in space group P4/n.", "Another structure of this formula, a measured one (COD 2020756) in space group Pmmn, lies 40 meV per atom below the crystal."]}, "run_times": {"this_property": ["r²SCAN DFPT Raman tensors and χ⁽²⁾ with their ground state (14 atoms, 3×3×3 k-mesh, 4×4×4 k-mesh for the density and further k-points of its own for the field's response): 30 s on 16 vCPUs (AMD EPYC)."]}}